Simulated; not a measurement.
{"formula": "FeSb", "space_group": "P6_3/mmc", "property": "magnetocrystalline anisotropy and orbital moments", "method": {"name": "r²SCAN with spin–orbit coupling, in the projected form, by second variation, summed by tetrahedra, without the spins' canting", "program": "dft", "known_error": "On 20 ferromagnetic metals in our tests, given their measured structures and orders, it had the measured easy direction for 16 and the anisotropy constant within a factor of two for 10, but another order can reverse its sign. r²SCAN has no unique form for spins that can tilt. On 60 random magnets with small cells, in the DFT code but with smearing, older PAW data and coarser k-meshes, the spin–orbit part in its multicollinear form, which we trust less, differed from the projected form's by a median of 21%, and had the other sign for 6."}, "notes": ["The anisotropy is for 0 K, and includes the dipolar energy. We haven't tested the orbital moments against measurements.", "The remaining notes are on the crystal's structure and ground state.", "r²SCAN puts the magnetic metals Cr, Fe and Co too low in energy beside many of their compounds, so one that has been made can seem unstable, most of all where that element is among its competing phases.", "r²SCAN can give a metal moments that are too large, or that the real one lacks, and can choose the wrong order."], "caution": "The crystal's structure or ground state is in some doubt; see the notes after the results.", "values": {"anisotropy_constant_MJ_per_m3": 1.78, "anisotropy_energy_meV_per_magnetic_atom": 0.41, "easy_axis": "c", "hard_axis": "a", "direction_is_clear_of_the_k_point_error": true, "orbital_moments_μB": {"spins along c": {"Fe": 0.105, "Sb": 0.005}, "spins along [120]": {"Fe": 0.096, "Sb": 0.003}}}, "structure": {"cell": {"a": 4.087, "c": 5.107}, "sites": [["Fe", "2a", 0, 0, 0], ["Sb", "2c", "1/3", "2/3", 0.25]], "relaxed_in": "r²SCAN", "starting_structure": "a calculated one from the Materials Project"}, "ground_state": {"method": "r²SCAN", "program": "dft", "energy_above_hull_meV_per_atom": 90, "magnetic_order": "antiferromagnetic"}, "notes_on_the_results": {"notes": ["In the calculated order, spins are parallel out to 2.55 Å, and opposed in 2/3 of the Fe–Fe pairs at 4.09 Å and in 2/3 at 4.82 Å. The real crystal's pattern can be another.", "Spin–orbit coupling is added to the collinear state by second variation. In r²SCAN the spin moments within atomic spheres are Fe ±2.52 μB.", "The easiest direction is c. Spins along [120] cost 0.41 meV per magnetic atom more, and along a, the hardest, 0.67. The barrier between the first two is K = 1.78 MJ/m³, to within about 0.04 from the k-points and how they are summed. The order has less symmetry than the crystal, and this is for the domain whose spins are reversed by the shortest step along [110] and kept by that along a.", "In meV per magnetic atom, the energy along [120] less that along c is made of +0.370 from spin–orbit coupling in second variation with smearing, −0.017 from removing the smearing and +0.057 from the dipolar fields between the atoms (without a sample's shape). Half the change in each element's spin–orbit energy is Fe +0.186, Sb +0.159. That splits what two elements cause together equally between them, and would add up to the first part if second order were exact.", "Orbital moments are means over a site's atoms, projected on orthogonalised (Löwdin) atomic orbitals, in second variation, and positive where parallel to the atom's spin.", "The dipolar part is summed over the spin density of the run without spin–orbit coupling. It leaves out each atom's field on itself, taking an atom to be all the points that lie nearest to it. With touching spheres as the atoms, it would be +0.056 meV per magnetic atom, in place of +0.057.", "In its projected form, r²SCAN sees the spin density only along the direction that is being tested, so a tilt of the spins away from that direction has no exchange field. Symmetry lets the spins cant when they lie along some of these directions. The projected form leaves out the energy of that canting, which can exceed the whole anisotropy, and reverse its sign.", "The finest k-mesh has 1,440 points. The directions' energies are summed on it by tetrahedra, which have no smearing but converge more slowly with the k-mesh. The density, the spin and orbital moments and the elements' shares have a Gaussian smearing of 0.1 eV. The PAW data and the cutoff, of 561 eV, are the defaults of the DFT code.", "The remaining notes are on the crystal's structure and ground state.", "In its magnetic order, a distortion strains the crystal by up to 1.1% and shifts atoms by up to 0.04 Å, which is averaged out in the structure that is given."]}, "run_times": {"this_property": ["r²SCAN single point (16 atoms, 180 k-points, spin-polarised): 25 s on 8 vCPUs (Intel Xeon).", "NumPy and SciPy, dipolar sum over the spin density: 6 s on 8 vCPUs (Intel Xeon).", "r²SCAN single point with force-theorem magnetic anisotropy, continued from the converged state (16 atoms, 180 k-points, 1,440-point k-mesh for the non-self-consistent bands, spin-polarised): 6.2 min on 8 vCPUs (Intel Xeon).", "Together these used 54 vCPU-minutes."]}}